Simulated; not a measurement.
{"material": "amorphous SiO₂/largely crystalline HfO₂ with an oxide layer of 50% Nd and 50% P", "family": "dipole layers between amorphous silica and largely crystalline hafnia", "design": {"dopant": "Nd", "codopant": "P", "share": 50}, "added_cations_1e14_per_cm2": {"Nd": 3.63, "P": 3.63}, "method": "Learned potentials made this structure. NEP89 quenched the two films, and PET-MAD relaxed them, and then, with every mass set to 25 u, melted the middle of the stack at 5000 K, held it at 3200 K for 4.5 ps, cooled it to 1400 K in 9 ps and then to 100 K, and relaxed it. r²SCAN in our DFT code at 500 eV (PAW, Γ point, dipole correction) then relaxed it for up to 12 steps, towards 0.12 eV/Å. Atoms tagged 0 stayed where the potentials put them, and those tagged 2 moved as one body. The undoped stacks' and crystalline oxides' values were calculated beforehand in our DFT code, with the same PAW files. A threshold shift is the vacuum step of a blank, which is the same stack with a layer of HfO₂, less this stack's. The learned potential is poor for open 4f shells, so it melted La in place of Nd, and only the DFT relaxation tells the two apart. There Nd is trivalent, with its 4f electrons held in the core, so their levels are left out of the gap. In trials with P alone, no chain of bonds joined the silica to the hafnia in 3 of 16 cells. The shift of such a cell is that of two separate faces with the oxide between them, and not of a bonded gate stack.", "check_against_measurements": "This method missed its check: for six elements, differences between mean shifts were 0.32 V off, where 0.25 was allowed and predicting no change gives 0.44. That supports a large change's direction, and not its size. The other quantities are unchecked. No measured shift was compared for Nd. No measured shift was compared for P.", "limits": "There is no silicon channel, gate metal or fixed charge, and the layer was put at the interface by hand. The potentials have no explicit long-range electrostatics. PET-MAD's energies favour large dipoles more than r²SCAN's do, so it probably exaggerates differences between layers. The slab's free faces can set its gap. The melt's height is fixed by an assumed volume for each oxide, which the added thickness mostly repeats.", "note": "This is one small glass. Its step scatters from glass to glass by 0.6 to 1.2 V, depending on the layer, so only the mean of many is a prediction. A state's shares are as our DFT code divides it among the atoms, and another division would give other shares.", "caution": "Some of these results are doubtful; see the notes after them.", "zero_of_the_shifts": "The blank only adds HfO₂ to HfO₂, which should shift nothing, yet its vacuum step lies 0.26 ± 0.05 V from that of the stack with no layer, for an unknown cause. So the zero of these shifts is unsure by about that much, and those from the blank were mostly more negative than the measured ones.", "threshold_shift_of_all_cells_V": {"mean": -0.519, "standard_error": 0.081, "cells": 128, "mean_from_the_stack_with_no_layer": -0.254}, "r2SCAN": {"vacuum_step_hafnia_less_silica_eV": 0.198, "slab_gap_eV": 4.002, "highest_filled_state_shares": {"Si": 0.0, "O": 0.95, "Hf": 0.05, "Nd": 0.0, "P": 0.0}, "lowest_empty_state_shares": {"Si": 0.24, "O": 0.71, "Hf": 0.01, "Nd": 0.03, "P": 0.01}, "threshold_shift_V": -2.28, "largest_force_left_eV_per_angstrom": 1.563, "dopants": {"Nd": {"effective_coordination_number": 5.27, "oxygen_bond_angstrom": 2.364, "share_of_its_oxygens_on_Si": 0.23, "share_of_its_oxygens_on_Hf": 0.59}, "P": {"effective_coordination_number": 3.88, "oxygen_bond_angstrom": 1.529, "share_of_its_oxygens_on_Si": 0.33, "share_of_its_oxygens_on_Hf": 0.27}}, "Si_O_Si_bridges": 43, "oxygens_on_one_Si": 10, "O_O_bonds": 0}, "structure_from_the_learned_potentials": {"cell_angstrom": [10.5, 10.5, 30.0], "elements": "Si Si Si O O Si O Si O O O O O Si O Si O Si O O O Si O O Si O O O O O Si Si Si O Si Si O Si O O O O Si O Si O O O O O Si Si O O O Si Si O O O Si O O Si O O O O O O O O Hf O O O Hf O O O O O O O O O O O Hf Hf O O O O Hf O Hf Hf Hf Hf Hf O O O O Hf O Hf O Hf Hf O O O O Hf O O Hf O Hf Hf Hf O O Hf Hf O Hf Hf O O O O Hf O O O O O O O O O O O Nd P O O Nd Nd O O O O O Nd P O O O O P O O O P", "tags": "100000100111101010100010000011111100110000011010001111111110111101101000122212212212222111111221112121211212122211211122211221112212212111221221111111111111111111111111", "positions_angstrom": [[4.516, 6.433, 12.151], [4.351, 6.326, 8.983], [2.448, 8.462, 8.134], [2.838, 4.144, 6.294], [7.627, 9.33, 5.436], [5.653, 1.527, 7.884], [2.886, 0.522, 10.75], [7.677, 0.293, 6.131], [6.146, 0.677, 6.564], [9.845, 2.763, 12.249], [9.554, 6.377, 12.344], [3.994, 6.238, 10.589], [8.752, 6.144, 14.815], [7.079, 5.138, 6.237], [5.076, 0.873, 9.233], [1.261, 4.443, 6.544], [1.193, 3.644, 10.672], [0.442, 7.311, 6.485], [4.794, 9.199, 10.605], [1.574, 8.473, 6.751], [0.241, 3.421, 5.743], [9.214, 2.897, 6.059], [7.814, 4.458, 12.149], [8.537, 1.519, 5.4], [8.112, 7.9, 6.067], [5.745, 7.101, 8.825], [7.882, 7.853, 7.688], [10.353, 6.924, 7.936], [9.414, 4.522, 10.156], [0.779, 6.804, 14.681], [0.152, 7.607, 9.411], [9.525, 10.18, 10.687], [8.665, 5.528, 11.234], [0.679, 6.26, 10.174], [7.291, 6.694, 8.677], [4.309, 4.074, 6.973], [10.08, 1.117, 17.078], [9.877, 6.888, 13.891], [3.362, 9.729, 8.482], [4.557, 2.524, 7.285], [8.149, 4.062, 5.675], [8.451, 0.153, 7.549], [8.473, 1.536, 8.417], [9.578, 8.687, 10.004], [3.998, 10.347, 9.808], [7.405, 5.312, 7.828], [1.461, 8.527, 9.393], [3.285, 7.091, 8.049], [7.002, 2.208, 8.487], [9.685, 7.836, 5.632], [5.212, 8.709, 12.071], [8.409, 3.195, 12.991], [7.936, 6.521, 10.165], [6.004, 7.265, 12.0], [7.419, 1.902, 12.825], [7.318, 0.278, 12.813], [1.871, 0.411, 12.013], [9.204, 0.995, 9.774], [2.485, 10.253, 13.294], [4.376, 4.826, 8.407], [9.009, 4.753, 15.66], [4.323, 5.191, 13.097], [10.385, 4.81, 16.534], [0.445, 4.726, 9.658], [0.984, 4.418, 8.164], [0.399, 10.442, 11.504], [3.922, 7.936, 12.798], [9.368, 2.627, 7.657], [7.854, 10.304, 14.273], [7.318, 6.586, 5.502], [1.026, 5.926, 5.906], [5.529, 4.662, 6.047], [1.243, 9.708, 20.461], [3.67, 6.316, 22.777], [6.157, 1.07, 24.536], [3.67, 9.816, 22.779], [1.217, 2.948, 20.551], [6.2, 6.317, 22.58], [0.953, 6.312, 22.601], [2.977, 4.974, 15.996], [6.156, 4.568, 24.534], [3.358, 1.063, 24.597], [10.416, 1.023, 20.898], [8.597, 8.064, 24.6], [0.912, 4.563, 24.557], [6.157, 8.073, 24.53], [8.927, 2.81, 22.785], [10.156, 4.542, 20.922], [6.531, 9.82, 20.457], [6.834, 9.39, 17.106], [7.469, 7.554, 17.788], [3.019, 7.666, 16.794], [6.51, 0.907, 16.528], [6.199, 9.824, 22.576], [2.209, 6.314, 24.18], [4.995, 0.834, 20.738], [0.976, 6.158, 20.436], [9.153, 4.413, 18.621], [10.044, 1.061, 23.08], [9.301, 1.077, 19.149], [7.45, 9.815, 24.164], [2.234, 4.587, 20.541], [0.954, 9.815, 22.599], [0.095, 2.934, 18.927], [2.361, 1.292, 20.099], [2.209, 2.812, 24.18], [1.722, 2.04, 12.435], [10.042, 4.561, 23.082], [7.54, 5.094, 19.675], [7.45, 6.314, 24.167], [2.209, 9.814, 24.181], [8.926, 9.812, 22.783], [7.56, 8.011, 20.561], [2.73, 9.587, 18.927], [6.202, 2.813, 22.577], [3.922, 0.669, 19.021], [8.761, 3.57, 14.522], [9.955, 6.342, 18.904], [7.45, 2.811, 24.166], [3.357, 8.064, 24.596], [4.788, 4.566, 23.061], [1.622, 6.171, 16.538], [6.136, 6.358, 20.452], [0.954, 2.808, 22.598], [3.672, 2.815, 22.781], [9.029, 8.119, 19.214], [3.424, 7.68, 18.963], [5.024, 6.448, 18.693], [4.787, 8.068, 23.058], [4.79, 1.066, 23.06], [4.958, 8.082, 20.843], [0.913, 8.065, 24.557], [8.596, 4.561, 24.598], [5.135, 4.709, 20.99], [10.043, 8.064, 23.082], [7.987, 9.931, 18.735], [7.734, 0.922, 20.628], [1.387, 2.004, 15.465], [0.914, 1.065, 24.557], [8.6, 1.06, 24.599], [8.132, 2.652, 18.667], [8.927, 6.313, 22.788], [3.356, 4.565, 24.595], [2.234, 7.838, 20.607], [10.425, 9.665, 19.005], [5.419, 9.693, 18.65], [5.96, 6.184, 16.671], [9.155, 9.661, 14.807], [5.108, 2.849, 15.691], [1.966, 6.301, 18.564], [3.128, 3.492, 14.408], [6.457, 2.928, 20.226], [4.019, 0.766, 16.737], [8.82, 9.186, 16.179], [7.911, 4.699, 16.843], [10.264, 8.063, 20.948], [8.24, 10.119, 11.687], [3.39, 9.3, 15.215], [5.247, 1.747, 16.719], [10.221, 0.272, 14.706], [1.15, 4.325, 13.123], [5.629, 8.372, 15.899], [1.482, 10.109, 16.316], [0.819, 3.26, 12.14], [5.858, 10.038, 12.789], [5.126, 2.278, 18.198], [9.514, 8.522, 13.822], [0.635, 0.83, 16.038]]}, "structure_after_r2SCAN": {"cell_angstrom": [10.5, 10.5, 30.0], "elements": "Si Si Si O O Si O Si O O O O O Si O Si O Si O O O Si O O Si O O O O O Si Si Si O Si Si O Si O O O O Si O Si O O O O O Si Si O O O Si Si O O O Si O O Si O O O O O O O O Hf O O O Hf O O O O O O O O O O O Hf Hf O O O O Hf O Hf Hf Hf Hf Hf O O O O Hf O Hf O Hf Hf O O O O Hf O O Hf O Hf Hf Hf O O Hf Hf O Hf Hf O O O O Hf O O O O O O O O O O O Nd P O O Nd Nd O O O O O Nd P O O O O P O O O P", "tags": "100000100111101010100010000011111100110000011010001111111110111101101000122212212212222111111221112121211212122211211122211221112212212111221221111111111111111111111111", "positions_angstrom": [[4.394, 6.313, 12.153], [4.351, 6.326, 8.983], [2.448, 8.462, 8.134], [2.838, 4.144, 6.294], [7.627, 9.33, 5.436], [5.653, 1.527, 7.884], [2.791, 0.571, 10.643], [7.677, 0.293, 6.131], [6.146, 0.677, 6.564], [9.662, 2.708, 12.09], [9.485, 6.146, 12.21], [3.944, 6.168, 10.561], [8.471, 5.982, 14.573], [7.079, 5.138, 6.237], [5.078, 0.856, 9.229], [1.261, 4.443, 6.544], [1.082, 3.619, 10.667], [0.442, 7.311, 6.485], [4.693, 9.206, 10.656], [1.574, 8.473, 6.751], [0.241, 3.421, 5.743], [9.214, 2.897, 6.059], [7.596, 4.346, 11.866], [8.537, 1.519, 5.4], [8.112, 7.9, 6.067], [5.745, 7.101, 8.825], [7.882, 7.853, 7.688], [10.353, 6.924, 7.936], [9.33, 4.49, 9.973], [0.534, 6.8, 14.495], [0.16, 7.578, 9.414], [9.434, 10.118, 10.614], [8.556, 5.413, 11.099], [0.645, 6.222, 10.17], [7.291, 6.694, 8.677], [4.309, 4.074, 6.973], [9.654, 0.802, 16.694], [9.626, 6.746, 13.73], [3.362, 9.729, 8.482], [4.557, 2.524, 7.285], [8.149, 4.062, 5.675], [8.451, 0.153, 7.549], [8.473, 1.536, 8.417], [9.549, 8.648, 9.911], [3.964, 10.36, 9.812], [7.405, 5.312, 7.828], [1.477, 8.485, 9.406], [3.285, 7.091, 8.049], [7.002, 2.208, 8.487], [9.685, 7.836, 5.632], [5.082, 8.609, 12.1], [8.144, 3.072, 12.72], [7.897, 6.538, 10.151], [5.868, 7.168, 12.023], [7.154, 1.808, 12.448], [7.215, 0.195, 12.64], [1.77, 0.354, 11.898], [9.204, 0.987, 9.752], [2.426, 10.17, 13.127], [4.376, 4.826, 8.407], [8.633, 4.564, 15.392], [4.203, 5.074, 13.104], [10.064, 4.531, 16.11], [0.396, 4.704, 9.634], [0.984, 4.418, 8.164], [0.301, 10.355, 11.433], [3.738, 7.82, 12.726], [9.368, 2.627, 7.657], [8.054, 10.52, 14.011], [7.318, 6.586, 5.502], [1.026, 5.926, 5.906], [5.529, 4.662, 6.047], [0.537, 9.209, 20.035], [2.911, 5.853, 22.305], [5.398, 0.607, 24.064], [2.911, 9.352, 22.307], [0.586, 2.512, 20.111], [5.44, 5.853, 22.108], [0.193, 5.849, 22.128], [2.7, 4.626, 15.798], [5.397, 4.104, 24.062], [2.599, 0.599, 24.125], [9.796, 0.564, 20.41], [7.838, 7.601, 24.128], [0.153, 4.1, 24.085], [5.398, 7.61, 24.058], [8.168, 2.346, 22.313], [9.422, 4.112, 20.434], [5.858, 9.418, 19.986], [6.273, 8.979, 16.654], [6.929, 7.182, 17.264], [2.494, 7.365, 16.553], [6.257, 0.563, 16.136], [5.44, 9.36, 22.104], [1.45, 5.85, 23.708], [4.315, 0.403, 20.182], [0.332, 5.727, 20.003], [8.52, 3.99, 18.391], [9.285, 0.598, 22.608], [8.659, 0.668, 18.701], [6.691, 9.351, 23.692], [1.532, 4.174, 20.203], [0.195, 9.351, 22.127], [-0.544, 2.53, 18.5], [1.798, 1.085, 19.459], [1.45, 2.349, 23.708], [1.543, 1.952, 12.37], [9.282, 4.098, 22.61], [6.868, 4.599, 19.353], [6.691, 5.851, 23.695], [1.45, 9.35, 23.708], [8.167, 9.349, 22.311], [6.837, 7.569, 20.041], [2.171, 9.169, 18.77], [5.442, 2.349, 22.105], [3.242, 0.273, 18.424], [8.365, 3.394, 14.26], [9.356, 5.933, 18.45], [6.69, 2.347, 23.694], [2.598, 7.6, 24.124], [4.029, 4.103, 22.589], [1.262, 5.806, 16.264], [5.471, 5.856, 20.018], [0.195, 2.344, 22.126], [2.913, 2.352, 22.309], [8.38, 7.688, 18.747], [2.883, 7.277, 18.687], [4.478, 6.033, 18.225], [4.028, 7.604, 22.586], [4.03, 0.602, 22.588], [4.242, 7.59, 20.385], [0.154, 7.602, 24.085], [7.837, 4.097, 24.126], [4.414, 4.228, 20.508], [9.284, 7.6, 22.61], [7.353, 9.524, 18.326], [7.07, 0.494, 20.218], [1.082, 1.768, 15.25], [0.154, 0.602, 24.085], [7.84, 0.597, 24.127], [7.489, 2.23, 18.277], [8.168, 5.85, 22.316], [2.597, 4.102, 24.123], [1.534, 7.378, 20.253], [9.806, 9.191, 18.511], [4.788, 9.243, 18.115], [5.412, 5.761, 16.236], [8.98, 9.442, 14.601], [4.918, 2.565, 15.294], [1.464, 5.841, 18.226], [2.898, 3.097, 14.294], [5.761, 2.45, 19.797], [3.78, 0.409, 16.017], [8.388, 8.922, 15.847], [7.488, 4.463, 16.514], [9.546, 7.638, 20.493], [8.07, 10.007, 11.473], [2.891, 8.902, 14.965], [4.976, 1.38, 16.252], [10.367, -0.377, 14.677], [0.974, 4.186, 13.142], [5.068, 7.989, 15.409], [1.406, 10.154, 16.528], [0.642, 3.183, 12.104], [5.828, 9.865, 12.837], [4.643, 1.837, 17.714], [9.136, 8.334, 13.524], [0.423, 0.597, 15.933]]}, "notes_on_the_results": {"known_limit": "Where our DFT code holds a lanthanide's 4f shell in the core, it uses pslibrary's PAW files with an added f projector. That projector was set by agreement with VASP, so a repeat in VASP isn't wholly independent. "}, "run_times": ["melt and quench of 2 cells with the learned potential PET-MAD, 64 runs (168 atoms): 2,090 to 5,038 s each on 4 vCPUs (AMD EPYC, Intel Xeon).", "r²SCAN relaxation in our DFT code, 128 runs (168 atoms): 156 to 801 s each on 16 vCPUs (AMD EPYC, Intel Xeon).", "HSE06 single point in our DFT code, 4 runs (168 atoms): 459 to 855 s each on 16 vCPUs (AMD EPYC, Intel Xeon)."]}